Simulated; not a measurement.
{"formula": "KSb3O5", "space_group": "P2_1/c", "property": "spin–orbit splittings at the band edges", "method": {"name": "r²SCAN with spin–orbit coupling", "program": "dft", "known_error": "In our tests on 11 semiconductors with no atom heavier than tellurium, r²SCAN's split-off energies were typically 5% under the measured ones (in Carrier and Wei, arXiv:cond-mat/0403409), while its gaps are usually too narrow, and its spin splittings have had only one test against measurement (Sakano et al., arXiv:1205.3005)."}, "notes": ["The bands, and so the gap, were made self-consistent with spin–orbit coupling, with no atom moved.", "The crystal has an inversion, which with time reversal keeps every level twofold, so no band's spins are split.", "Coordinates of k are in the reciprocal axes of the conventional cell.", "The remaining notes are on the crystal's structure and ground state.", "The gap in r²SCAN is typically 20 to 30% too narrow, by our tests."], "structure": {"cell": {"a": 7.051, "b": 14.024, "c": 8.05, "beta": 120.36}, "sites": [["K", "4e", 0.0523, 0.2406, 0.45], ["Sb", "4e", 0.0146, 0.0147, 0.7108], ["Sb", "4e", 0.4599, 0.6019, 0.1364], ["Sb", "4e", 0.4893, 0.6439, 0.5747], ["O", "4e", 0.1775, 0.6312, 0.8953], ["O", "4e", 0.196, 0.0384, 0.5909], ["O", "4e", 0.254, 0.0984, 0.9325], ["O", "4e", 0.3361, 0.6562, 0.2889], ["O", "4e", 0.3917, 0.2252, 0.3623]], "relaxed_in": "r²SCAN", "starting_structure": "a measured one from the Crystallography Open Database"}, "values": {"r²SCAN_gap_without_the_coupling_eV": 3.48, "r²SCAN_gap_with_the_coupling_eV": 3.46, "valence_top_at": "Γ", "conduction_bottom_at": "near k = (0.42, 0, 0.12)", "valence_spin_splitting_meV": 0, "valence_spin_splitting_coefficient_α_eV_Å": 0, "conduction_spin_splitting_meV": 0, "conduction_spin_splitting_coefficient_α_eV_Å": 0}, "ground_state": {"method": "r²SCAN", "program": "dft", "energy_above_hull_meV_per_atom": 0, "magnetic_order": "none"}, "notes_on_the_results": {"notes": ["Without the coupling, neither edge is a threefold level that lies clear of the other bands, so no split-off energy is given."]}, "run_times": {"this_property": ["r²SCAN+SOC single point with band energies (36 atoms, 18 k-points, with a search for the band edges over many further k-points): 54 s on 16 vCPUs (AMD EPYC)."]}}